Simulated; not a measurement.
{"formula": "Sr2LaAu2", "space_group": "P4/mbm", "property": "Bader charges", "method": {"name": "r²SCAN, with Bader's analysis of the density", "program": "our DFT code", "known_error": "In our tests on over 100 crystals, our DFT code's and VASP's mean charges of an element differed by 0.01 e in the median, and by about 0.3 e at most, in perchlorates, where our DFT code's match a calculation with all the electrons."}, "notes": ["A Bader charge is not an oxidation state: in a salt it's usually smaller, and in an alloy it also counts how the atoms share the space.", "Our own script averages the atoms' charges, and gives any maximum of the density on a bond between two like atoms of a non-metal or metalloid to those atoms.", "Electrons between the atoms, as in an electride, count as an atom's unless the density has a maximum there.", "The values leave out spin–orbit coupling."], "structure": {"cell": {"a": 8.182, "c": 4.671}, "sites": [["Sr", "4g", 0.1627, 0.6627, 0], ["La", "2b", 0, 0, 0.5], ["Au", "4h", 0.3658, 0.8658, 0.5]], "relaxed_in": "r²SCAN", "starting_structure": "a calculated one from the Alexandria database"}, "values": {"mean_charges_e": {"Sr": 1.29, "La": 0.69, "Au": -1.64}, "mean_basin_volumes_Å3": {"Sr": 21.3, "La": 36.1, "Au": 38.8}}, "ground_state": {"method": "r²SCAN", "program": "our DFT code", "energy_above_hull_meV_per_atom": 69, "magnetic_order": "none"}, "run_times": {"this_property": ["Our DFT code, r²SCAN single point with Bader charges (10 atoms, 300 k-points): 23 s on 4 vCPUs (AMD EPYC)."]}}